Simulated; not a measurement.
{"formula": "Nb12Sn3Te", "space_group": "Pmmm", "property": "electric field gradients and quadrupole couplings", "method": {"name": "r²SCAN", "program": "dft", "known_error": "In our tests on 74 crystals, 83 quadrupole couplings of various elements lay typically 10% from the measured ones, and within 25% four times in five, though small ones can be far off."}, "notes": ["The gradients are for atoms at rest. Vzz is the tensor's principal value of largest size. A coupling is the size of eQVzz/h, for the isotope's tabulated quadrupole moment Q (Stone, IAEA, INDC(NDS)-0833, 2021). A site's number counts its element's sites in the structure's order.", "Spin–orbit coupling is left out, which can move the gradients at and beside Sn and Te. In our tests it moved some heavy elements' by next to nothing, and Bi's in Bi₂Se₃ by over half."], "caution": "Some of these results are doubtful; see the notes after them.", "structure": {"cell": {"a": 5.304, "b": 5.299, "c": 10.563}, "sites": [["Nb", "2i", 0.2553, 0, 0], ["Nb", "2j", 0.2515, 0, 0.5], ["Nb", "2r", 0, 0.5, 0.1231], ["Nb", "2r", 0, 0.5, 0.3764], ["Nb", "4v", 0.5, 0.2507, 0.2511], ["Sn", "1f", 0.5, 0.5, 0], ["Sn", "2q", 0, 0, 0.2495], ["Te", "1h", 0.5, 0.5, 0.5]], "relaxed_in": "r²SCAN", "starting_structure": "a guess, made by putting other elements into another crystal's structure, and relaxing or resizing it with learned potentials"}, "values": {"sites": {"Nb1": {"Vzz_1e21_V_per_m2": 4.72, "asymmetry": 0.04, "Vzz_axis": "along a (towards a neighbouring Nb)", "isotope": "93Nb", "quadrupole_coupling_size_MHz": 36.5, "highest_NQR_line_MHz": 6.09}, "Nb2": {"Vzz_1e21_V_per_m2": -4.34, "asymmetry": 0.04, "Vzz_axis": "along c", "isotope": "93Nb", "quadrupole_coupling_size_MHz": 33.6, "highest_NQR_line_MHz": 5.6}, "Nb3": {"Vzz_1e21_V_per_m2": 6.68, "asymmetry": 0.09, "Vzz_axis": "along c (towards a neighbouring Nb)", "isotope": "93Nb", "quadrupole_coupling_size_MHz": 51.7, "highest_NQR_line_MHz": 8.6}, "Nb4": {"Vzz_1e21_V_per_m2": -4.13, "asymmetry": 0.06, "Vzz_axis": "along b", "isotope": "93Nb", "quadrupole_coupling_size_MHz": 32.0, "highest_NQR_line_MHz": 5.32}, "Nb5": {"Vzz_1e21_V_per_m2": 3.75, "asymmetry": 0.31, "Vzz_axis": "at 18° to its shortest bond (to Nb)", "isotope": "93Nb", "quadrupole_coupling_size_MHz": 29.0, "highest_NQR_line_MHz": 4.8}, "Sn1": {"Vzz_1e21_V_per_m2": -0.3, "asymmetry": 0.68}, "Sn2": {"Vzz_1e21_V_per_m2": -0.28, "asymmetry": 0.07}, "Te": {"Vzz_1e21_V_per_m2": -0.87, "asymmetry": 0.91}}}, "ground_state": {"method": "r²SCAN", "program": "dft", "energy_above_hull_meV_per_atom": 1, "magnetic_order": "none"}, "notes_on_the_results": {"notes": ["By Löwdin's projections, Nb1's d orbitals hold 4.37 electrons, and dxy + dx²−y² − (dxz + dyz)/2 − dz² is −0.03, with z along the axis of Vzz; Nb2's d orbitals hold 4.45 electrons, and dxy + dx²−y² − (dxz + dyz)/2 − dz² is −0.02, with z along the axis of Vzz; Nb3's d orbitals hold 4.38 electrons, and dxy + dx²−y² − (dxz + dyz)/2 − dz² is −0.07, with z along the axis of Vzz. These counts move charge from anions to cations, so they compare only between sites with like neighbours, and to about 0.03 electron. A positive imbalance makes Vzz more positive, but uneven p orbitals, which aren't counted, often outweigh it.", "At Sn1, Sn2 and Te, a coarser mesh of k-points may change the gradient by up to a quarter, or by 0.04 × 10²¹ V/m² where it is small.", "Where the asymmetry is near 1, Vzz's sign and axis say little."]}, "run_times": {"this_property": ["r²SCAN single point with electric field gradients, 2 runs (16 atoms): 13 s (294 k-points) and 18 s (648 k-points) on 16 vCPUs.", "r²SCAN single point (16 atoms, 294 k-points): 20 s on 16 vCPUs (AMD EPYC).", "Together these used 14 vCPU-minutes."]}}